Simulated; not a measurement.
{"formula": "NaCa2LaS4", "space_group": "P2/m", "property": "relaxed structure and formation energy", "method": {"name": "r²SCAN", "program": "dft", "known_error": "On compounds other than oxides and halides in our tests, it missed measured formation enthalpies by 0.06 eV per atom and volumes by 1.6% on average. Its competing phases and elements may have used any of our builds. Put on one zero, their energies agreed within 0.13 meV per atom in nine of ten, but about one magnetic run in fifty ended in another state."}, "notes": ["A learned potential took the relaxation's first steps, and DFT finished it. No distortion of lower symmetry was looked for, except any that an order of spins or orbitals brings, so the crystal may be unstable against one.", "The hull is built from a list of measured and predicted phases of these elements, in the same method. Most of those were relaxed by a learned potential and then loosely by DFT, which in a few left the potential's cell as it was.", "A label such as Ca1 counts that element's sites, in the structure's order.", "The formation energy is relative to bcc Na, fcc Ca, double hcp La and orthorhombic S₈.", "Our list of phases has no other structure of this formula, so none was compared.", "The gap in r²SCAN is typically 20 to 30% too narrow, by our tests."], "values": {"formation_energy_eV_per_atom": -2.273, "energy_above_hull_meV_per_atom": 23, "cohesive_energy_eV_per_atom": 4.9, "band_gap_eV": 2.05, "gap_is_direct": true, "least_direct_gap_eV": 2.05, "density_g_per_cm3": 3.19, "volume_Å3_per_atom": 24.11, "magnetic_order": "none", "dimensions_of_bonding": 3, "is_polar": false, "nearest_neighbours_Å": {"Ca–S": 2.83, "La–S": 2.86, "Na–S": 2.88}, "neighbours": {"Na": "6 S (2 at 2.88 and 4 at 2.96 Å) [NaS₆ octahedron]", "Ca1": "6 S (2 at 2.85 and 4 at 2.89 Å) [CaS₆ octahedron]", "Ca2": "6 S (2 at 2.83 and 4 at 2.85 Å) [CaS₆ octahedron]", "La": "6 S (2 at 2.86 and 4 at 2.92 Å) [LaS₆ octahedron]", "S1": "3 Ca (1 at 2.83 and 2 at 2.89 Å), 1 Na at 2.88 Å and 2 La at 2.92 Å", "S2": "3 Ca at 2.85 Å, 1 La at 2.86 Å and 2 Na at 2.96 Å"}, "lowest_mixture_of_other_formulas": [{"formula": "CaS", "space_group": "Fm-3m", "share_of_atoms": 0.5, "formation_energy_eV_per_atom": -2.461, "structure_is_from": "the Materials Project"}, {"formula": "NaLaS2", "space_group": "R-3m", "share_of_atoms": 0.5, "formation_energy_eV_per_atom": -2.131, "structure_is_from": "the Materials Project"}], "energy_above_that_mixture_meV_per_atom": 23}, "structure": {"cell": {"a": 6.992, "b": 4.12, "c": 7.067, "beta": 108.66}, "sites": [["Na", "1a", 0, 0, 0], ["Ca", "1f", 0, 0.5, 0.5], ["Ca", "1g", 0.5, 0, 0.5], ["La", "1e", 0.5, 0.5, 0], ["S", "2m", 0.25, 0, 0.7461], ["S", "2n", 0.2595, 0.5, 0.2599]], "relaxed_in": "r²SCAN", "before_relaxation": {"source": "a calculated one from the Alexandria database", "space_group": "P2/m", "cell": {"a": 7.013, "b": 4.132, "c": 7.081, "beta": 108.63}, "sites": [["Na", "1a", 0, 0, 0], ["Ca", "1f", 0, 0.5, 0.5], ["Ca", "1g", 0.5, 0, 0.5], ["La", "1e", 0.5, 0.5, 0], ["S", "2m", 0.2513, 0, 0.747], ["S", "2n", 0.2605, 0.5, 0.2596]]}}, "notes_on_the_results": {"notes": ["Through its 6 S, Na shares edges with 2 Na, 6 Ca and 4 La, and corners with 6 Ca. Through its 6 S, Ca1 shares edges with 4 Na, 6 Ca and 2 La, and corners with 6 La. Through its 6 S, Ca2 shares edges with 2 Na, 6 Ca and 4 La, and corners with 6 Na. Through its 6 S, La shares edges with 4 Na, 6 Ca and 2 La, and corners with 6 Ca.", "No moments survive from a start with parallel spins.", "The band gap is direct, at Γ."]}, "run_times": {"relaxation_and_ground_state": ["The learned potential PET-MAD, first guess at the structure, which DFT may not use (8 atoms): 10 s on 4 vCPUs (AMD EPYC).", "r²SCAN single point, 2 runs (8 atoms): 11 s (54 k-points, spin-polarised) and 16 s (224 k-points) on 4 vCPUs (Intel Xeon).", "r²SCAN relaxation (8 atoms, 54 k-points, 4 steps): 13 s on 4 vCPUs (Intel Xeon).", "r²SCAN single point with band energies, 2 runs (8 atoms, 54 k-points): 9 s (bands at 5 k-points) and 16 s (bands at 114 k-points) on 4 vCPUs (Intel Xeon).", "Together these used 5.0 vCPU-minutes."]}}